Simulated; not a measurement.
{"formula": "K2S2O6", "space_group": "P321", "property": "phonon spectrum", "method": {"name": "harmonic phonons by finite displacements in r²SCAN", "program": "Our DFT code for the forces and phonopy 4.13 for the interpolation, with our own scripts for the force constants and sums", "known_error": "In our tests of r²SCAN, 11 of 136 crystals with a measured structure had an imaginary mode, and in 7 crystals whose lowest mode was at 20i to 73i cm⁻¹, VASP's lay within 9 cm⁻¹ of it."}, "notes": ["The force constants are from frozen waves at 4 distinct wavevectors, on a superlattice that is at least 12 Å across.", "The LO–TO splitting is from Born charges and ε∞ found by perturbation theory in our DFT code with r²SCAN.", "The optical frequencies at Γ are without the shift of the longitudinal modes.", "The zone's boundary is listed only where a wave doubles the cell.", "The dispersion's lines are in the reciprocal axes of the conventional cell, and run from Γ up to the wave that doubles the primitive cell. A point with * is interpolated, which is least sure for the lowest branches, and can make a real mode imaginary. At ζ = 0 the longitudinal modes have their shift for that direction.", "A negative frequency is an imaginary one.", "The remaining notes are on the crystal's structure and ground state.", "The gap in r²SCAN is typically 20 to 30% too narrow, by our tests."], "caution": "Some of these results are doubtful; see the notes after them.", "values": {"has_imaginary_modes": true, "most_imaginary_frequency_cm-1": -28, "most_imaginary_at": "Γ", "highest_frequency_cm-1": 1286, "optical_frequencies_at_gamma_cm-1": [-28, 29, 47, 62, 62, 64, 68, 68, 79, 79, 90, 90, 95, 95, 95, 96, 99, 115, 115, 119, 119, 122, 124, 124, 126, 127, 128, 128, 140, 140, 143, 150, 152, 152, 153, 165, 214, 214, 217, 217, 236, 236, 272, 275, 282, 302, 302, 313, 313, 315, 315, 510, 510, 514, 514, 516, 516, 539, 539, 540, 540, 540, 540, 544, 544, 551, 692, 692, 693, 986, 986, 990, 1087, 1090, 1090, 1205, 1205, 1210, 1210, 1212, 1212, 1234, 1234, 1255, 1255, 1270, 1270], "highest_longitudinal_frequency_at_gamma_cm-1": 1286, "frequencies_at_zone_boundary_cm-1": {"M": [-13, 20, 35, 39, 39, 47, 52, 55, 60, 61, 74, 75, 78, 81, 86, 88, 91, 92, 100, 103, 110, 112, 115, 120, 122, 123, 124, 124, 126, 132, 137, 142, 144, 147, 147, 149, 161, 174, 176, 214, 214, 216, 218, 237, 237, 273, 274, 281, 302, 303, 314, 314, 314, 315, 511, 512, 512, 516, 518, 518, 539, 539, 539, 540, 540, 540, 545, 547, 548, 692, 693, 693, 986, 987, 988, 1087, 1090, 1090, 1207, 1208, 1209, 1210, 1213, 1214, 1237, 1240, 1240, 1279, 1281, 1283], "L": [19, 36, 43, 48, 55, 56, 59, 61, 66, 66, 70, 78, 81, 85, 87, 87, 97, 102, 105, 109, 113, 117, 118, 118, 121, 123, 125, 126, 129, 134, 137, 139, 140, 140, 142, 144, 147, 151, 162, 207, 210, 214, 215, 226, 227, 270, 272, 276, 308, 309, 318, 318, 319, 319, 510, 510, 510, 510, 510, 510, 541, 542, 543, 544, 544, 544, 587, 594, 595, 686, 687, 687, 996, 1000, 1000, 1087, 1090, 1090, 1212, 1215, 1216, 1220, 1223, 1225, 1232, 1236, 1244, 1246, 1251, 1256], "A": [27, 47, 53, 53, 56, 56, 58, 68, 68, 69, 76, 76, 76, 88, 88, 91, 94, 94, 99, 112, 113, 113, 113, 115, 115, 120, 125, 125, 128, 135, 135, 135, 140, 140, 146, 146, 146, 151, 169, 208, 208, 214, 214, 226, 226, 268, 276, 276, 308, 308, 317, 317, 320, 320, 510, 510, 510, 510, 511, 511, 541, 541, 543, 543, 544, 544, 580, 599, 606, 686, 687, 688, 992, 1004, 1009, 1087, 1090, 1090, 1210, 1210, 1216, 1216, 1227, 1227, 1234, 1234, 1242, 1242, 1253, 1253]}, "dispersion_cm-1": {"(ζ, 0, 0)": {"ζ = 0": [-28, 0, 0, 0, 29, 47, 62, 63, 64, 68, 69, 79, 79, 90, 90, 95, 95, 95, 95, 99, 115, 116, 119, 119, 121, 124, 124, 126, 127, 128, 133, 140, 140, 143, 150, 152, 153, 165, 188, 214, 214, 217, 217, 236, 237, 272, 275, 282, 302, 303, 313, 313, 315, 315, 510, 513, 514, 516, 516, 519, 539, 539, 540, 540, 540, 540, 544, 545, 551, 692, 692, 693, 986, 986, 990, 1087, 1090, 1090, 1205, 1205, 1210, 1211, 1212, 1215, 1234, 1255, 1255, 1268, 1270, 1286], "ζ = 1/4*": [-22, 16, 23, 25, 36, 46, 54, 57, 63, 68, 69, 76, 77, 85, 88, 91, 94, 97, 100, 100, 113, 115, 117, 118, 122, 124, 124, 125, 127, 130, 133, 142, 143, 144, 149, 151, 158, 167, 185, 214, 215, 216, 217, 237, 237, 273, 275, 282, 302, 303, 313, 314, 315, 315, 510, 513, 513, 516, 517, 518, 539, 539, 539, 540, 540, 540, 544, 545, 550, 692, 692, 693, 986, 986, 989, 1087, 1090, 1090, 1206, 1206, 1209, 1210, 1213, 1215, 1235, 1246, 1247, 1275, 1276, 1285], "ζ = 1/2": [-13, 20, 35, 39, 39, 47, 52, 55, 60, 61, 74, 75, 78, 81, 86, 88, 91, 92, 100, 103, 110, 112, 115, 120, 122, 123, 124, 124, 126, 132, 137, 142, 144, 147, 147, 149, 161, 174, 176, 214, 214, 216, 218, 237, 237, 273, 274, 281, 302, 303, 314, 314, 314, 315, 511, 512, 512, 516, 518, 518, 539, 539, 539, 540, 540, 540, 545, 547, 548, 692, 693, 693, 986, 987, 988, 1087, 1090, 1090, 1207, 1208, 1209, 1210, 1213, 1214, 1237, 1240, 1240, 1279, 1281, 1283]}, "(ζ, ζ, 0)": {"ζ = 0": [-28, 0, 0, 0, 29, 47, 62, 63, 64, 68, 69, 79, 79, 90, 90, 95, 95, 95, 95, 99, 115, 116, 119, 119, 121, 124, 124, 126, 127, 128, 133, 140, 140, 143, 150, 152, 153, 165, 188, 214, 214, 217, 217, 236, 237, 272, 275, 282, 302, 303, 313, 313, 315, 315, 510, 513, 514, 516, 516, 519, 539, 539, 540, 540, 540, 540, 544, 545, 551, 692, 692, 693, 986, 986, 990, 1087, 1090, 1090, 1205, 1205, 1210, 1211, 1212, 1215, 1234, 1255, 1255, 1268, 1270, 1286], "ζ = 1/3*": [12, 12, 29, 38, 38, 43, 52, 59, 64, 64, 74, 74, 83, 83, 83, 87, 91, 91, 100, 104, 104, 108, 118, 118, 121, 121, 123, 126, 131, 131, 140, 140, 145, 147, 149, 149, 169, 169, 173, 213, 215, 215, 218, 237, 237, 274, 274, 281, 303, 303, 314, 314, 314, 315, 511, 512, 512, 517, 518, 518, 539, 539, 539, 540, 540, 540, 546, 546, 547, 693, 693, 693, 987, 987, 988, 1087, 1090, 1090, 1207, 1207, 1210, 1212, 1212, 1214, 1237, 1237, 1238, 1281, 1281, 1283], "ζ = 1/2": [-13, 20, 35, 39, 39, 47, 52, 55, 60, 61, 74, 75, 78, 81, 86, 88, 91, 92, 100, 103, 110, 112, 115, 120, 122, 123, 124, 124, 126, 132, 137, 142, 144, 147, 147, 149, 161, 174, 176, 214, 214, 216, 218, 237, 237, 273, 274, 281, 302, 303, 314, 314, 314, 315, 511, 512, 512, 516, 518, 518, 539, 539, 539, 540, 540, 540, 545, 547, 548, 692, 693, 693, 986, 987, 988, 1087, 1090, 1090, 1207, 1208, 1209, 1210, 1213, 1214, 1237, 1240, 1240, 1279, 1281, 1283]}, "(0, 0, ζ)": {"ζ = 0": [-24, 0, 0, 0, 29, 51, 62, 62, 64, 68, 68, 79, 79, 90, 90, 95, 95, 95, 96, 104, 115, 115, 119, 119, 121, 124, 124, 126, 127, 128, 128, 140, 140, 144, 152, 152, 153, 165, 173, 214, 214, 217, 217, 236, 236, 272, 275, 282, 302, 302, 313, 313, 315, 315, 510, 510, 514, 514, 516, 516, 539, 539, 540, 540, 540, 540, 545, 551, 612, 692, 693, 693, 986, 990, 1015, 1087, 1090, 1090, 1205, 1205, 1210, 1210, 1212, 1212, 1234, 1234, 1255, 1255, 1270, 1270], "ζ = 1/4*": [8, 28, 33, 35, 41, 58, 60, 67, 71, 73, 74, 76, 78, 83, 85, 87, 93, 102, 105, 106, 107, 112, 114, 118, 120, 123, 123, 126, 127, 134, 135, 136, 140, 143, 147, 150, 150, 155, 171, 207, 213, 214, 217, 226, 236, 269, 276, 279, 304, 307, 314, 316, 317, 318, 510, 510, 511, 512, 513, 514, 540, 540, 541, 541, 542, 543, 562, 573, 612, 690, 690, 691, 989, 996, 1013, 1087, 1089, 1090, 1207, 1207, 1213, 1214, 1216, 1219, 1232, 1236, 1249, 1249, 1262, 1263], "ζ = 1/2": [27, 47, 53, 53, 56, 56, 58, 68, 68, 69, 76, 76, 76, 88, 88, 91, 94, 94, 99, 112, 113, 113, 113, 115, 115, 120, 125, 125, 128, 135, 135, 135, 140, 140, 146, 146, 146, 151, 169, 208, 208, 214, 214, 226, 226, 268, 276, 276, 308, 308, 317, 317, 320, 320, 510, 510, 510, 510, 511, 511, 541, 541, 543, 543, 544, 544, 580, 599, 606, 686, 687, 688, 992, 1004, 1009, 1087, 1090, 1090, 1210, 1210, 1216, 1216, 1227, 1227, 1234, 1234, 1242, 1242, 1253, 1253]}}, "density_of_states": {"bin_width_cm-1": 100, "percent_of_modes": [20, 23, 10, 7, 0, 17, 3, 0, 0, 3, 4, 0, 13], "percent_imaginary": 0.3}, "mean_frequency_cm-1": null, "zero_point_energy_meV_per_atom": null, "vibrational_entropy_J_per_K_mol_atoms": null, "isochoric_heat_capacity_J_per_K_mol_atoms": null}, "structure": {"cell": {"a": 9.767, "c": 6.305}, "sites": [["K", "3e", 0.2902, 0, 0], ["K", "3f", 0.616, 0, 0.5], ["S", "2c", 0, 0, 0.3261], ["S", "2d", "1/3", "2/3", 0.2378], ["S", "2d", "1/3", "2/3", 0.8942], ["O", "6g", 0.0257, 0.8702, 0.7345], ["O", "6g", 0.1672, 0.6005, 0.8382], ["O", "6g", 0.2073, 0.5088, 0.2984]], "relaxed_in": "r²SCAN", "starting_structure": "a measured one from the Crystallography Open Database"}, "ground_state": {"method": "r²SCAN", "program": "our DFT code", "energy_above_hull_meV_per_atom": 27, "magnetic_order": "none"}, "notes_on_the_results": {"notes": ["There are imaginary modes at 2 of the 4 wavevectors that were calculated. The lowest calculated mode is 28i cm⁻¹ at Γ. It has 66% of its kinetic energy on O and 25% on K. O moves furthest. So the crystal would distort at 0 K, unless zero-point motion prevents it. Heat can make such a structure stable, which harmonic phonons can't show.", "The sums over the modes don't count as values, since they need every mode to be real. With every imaginary mode, which is 0.3% of all, taken as a real one of the same size, the sums over the zone give a mean frequency of 434 cm⁻¹, a zero-point energy of 80.7 meV per atom, and at 298 K an entropy of 24.9 and a heat capacity of 17.6 J/(K·mol of atoms). The lowest gap in the spectrum runs from 188 to 206 cm⁻¹."]}, "run_times": {"this_property": ["Our DFT code, r²SCAN single point (30 atoms, 48 k-points): 32 s on 4 vCPUs (AMD EPYC).", "Our DFT code, r²SCAN single point, 138 runs: from 13 s (30 atoms, 48 k-points) to 58 s (60 atoms, 24 k-points) on 16 vCPUs (AMD EPYC), summing to 70 min.", "Our DFT code, r²SCAN DFPT permittivity and Born charges with their ground state (30 atoms, 36 k-points, further k-points of its own for the field's response): 21 s on 16 vCPUs (AMD EPYC).", "phonopy, phonon spectrum and thermal properties from given force constants (30 atoms): 18 s on 4 vCPUs (Intel Xeon).", "phonopy, phonon density of states from given force constants (30 atoms): 6 s on 4 vCPUs (Intel Xeon).", "phonopy, phonon dispersion from given force constants (30 atoms): 2 s on 4 vCPUs (Intel Xeon).", "Together these used 19 vCPU-hours."]}}